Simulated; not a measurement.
{"step": "C2H2* → 2 CH*", "face": "Al₃Ta(110)", "about": "Part of a network of reactions for the thermal atomic layer deposition of Al3Ta on itself. The slab was cut from the crystal at rev-vdW-DF2's lattice (a = 3.846, c = 8.550 Å), and is 8.1 Å thick, with its lowest 57% of atoms held and Al outermost. In rev-vdW-DF2 it had the lowest surface energy of 23 endings of 9 low-index faces that aren't polar, each in its smallest cell, at chemical potentials midway between those of the film's equilibria with its two neighbouring solids. In rev-vdW-DF2's tests of this slab with Cl, CO and an adatom, a finer k-mesh than the energies' moved an energy of adsorption by up to 0.01 eV (0.7%), a wider cell (where the site was the same) by 0.01 eV (0.6%), and more held layers by 0.04 eV (2.3%), where the percentages are of those energies' mean size.", "method": "Plane-wave PAW DFT in our DFT code. rev-vdW-DF2 made the structures and vibrations, from starts that learned potentials proposed, and r²SCAN+rVV10, optB88-vdW and RPBE are single points on those structures. optB88-vdW is close kin to rev-vdW-DF2, so their agreement shows little, and RPBE has no dispersion, so it binds large fragments too weakly. A star marks what is adsorbed. Each fragment is alone in its cell on a clean face, where a film that grows is crowded and rough. Energies are electronic, with no zero-point energy unless they say so. The slab is Al66Ta18, with its lowest 48 atoms held, in a cell of 1.40 nm² by 22.5 Å, with a dipole correction. Its k-mesh is 2×2 shifted for structures and 3×3 for energies, which are extrapolated from a Gaussian smearing of 0.2 eV. Each energy had a search for lower electronic states. rev-vdW-DF2's also tested for a magnet, and the other methods have spin only where it found one. Wavenumbers are with the slab held still, so by the reduced mass the stretch of a bond to one of its atoms is too low, by up to about half where that atom is much the lighter. Reactants and products are each at their lowest found, and apart, from runs that aren't among those timed here. Free molecules and solids were relaxed in rev-vdW-DF2 too, in cells and meshes of their own, and each method has one cutoff for them and the slab. Atoms count as bonded within 1.22 times the sum of their covalent radii plus 0.1 Å, and hollows of different stacking aren't told apart.", "search": "The learned potential PET-MAD began 18 scans and 40 guesses with the bonds half made, and refined the lowest, which it also tried at 24 other places. Another learned potential climbed from 32 copies of the lowest tops. DFT tried 1 of the lowest paths, and a lower one may exist. Moves between sites and conformers are taken to be faster than the step. One calculator jumped between all these structures, which is the likely cause of any warning on its trajectory's energy.", "known_errors": ["Against 15 barriers of small molecules on Ru, Rh, Ir and NiAl, derived from measurements (three are those of functionals that match molecular beams, one of them RPBE), the mean absolute error was 0.41 eV (46% of the mean size) in rev-vdW-DF2, 0.50 (55%) in r²SCAN+rVV10, 0.35 (39%) in optB88-vdW and 0.16 (18%) in RPBE. On average rev-vdW-DF2 put the 7 from the gas 0.56 eV (77%) too low, the 5 splittings on the surface 0.29 eV (31%) too low and the 3 recombinations 0.28 eV (22%) too high. In rev-vdW-DF2, 29 differences between them of over 0.2 eV (0.87 on average) were 58% off, and 86% had the right sign. So rev-vdW-DF2 missed our pass mark (0.2 eV and 25%, with differences under 50% off and 85% right in sign). RPBE met it. Trends between faces are barely tested. No measured case had a halogen, a precursor or a large ligand, or was on Mo or a silicide.", "A random 162 steps were searched again on PET-MAD alone, about three times as hard and from another seed. In rev-vdW-DF2 its top was over 0.1 eV lower (about 14% of a typical barrier) in 24, and that much higher in 11. Only 10 of the lower ones were converged saddles that lead to the products, and those were at most 0.5 eV lower.", "As a test of the program alone, VASP made r²SCAN+rVV10 single points on the same structures for 1099 steps of smaller fragments without spin. Its barriers differed from our DFT code's by a mean 0.004 eV (0.6% of their mean size), and by at most 0.03."], "outcome": "The top is a saddle that was converged on DFT's forces, with a negative curvature along its mode. DFT relaxations from its two sides gave the structures before and after it. Those could stop at 0.05 eV/Å, so either may be a shelf and no true minimum.", "top_above_the_reactants_eV": {"rev-vdW-DF2": 0.85, "r²SCAN+rVV10": 0.89, "optB88-vdW": 0.84, "RPBE": 0.97, "range": "0.13 eV, 15% of their mean size (0.05 eV without RPBE)"}, "top_above_the_free_molecule_eV": {"rev-vdW-DF2": -0.93, "r²SCAN+rVV10": -0.98, "optB88-vdW": -0.91, "RPBE": -0.2, "range": "0.78 eV, 103% of their mean size (0.07 eV without RPBE)", "signs": "agree"}, "reaction_energy_eV": {"rev-vdW-DF2": 0.13, "r²SCAN+rVV10": 0.2, "optB88-vdW": 0.04, "RPBE": 0.25, "range": "0.21 eV, 135% of their mean size (0.16 eV without RPBE)", "signs": "agree"}, "rates": {"about": "By transition-state theory, at kT/h over the highest in free energy of the top and the two sides, with no tunnelling, diffusion or count of equivalent paths. Where two fragments meet, a constant is per site, and is to be multiplied by both coverages. The adsorbate's atoms vibrate harmonically on a rigid slab, with imaginary modes and those under 50 cm⁻¹ raised to that, which understates the entropy of what is loosely bound.", "°C": [200, 300, 400], "forward": {"rev-vdW-DF2_zero_point_change_to_the_top_eV": -0.12, "rev-vdW-DF2_prefactor_over_the_top_at_300_°C_per_s": "1.0e+13", "log10_rate_constant_per_s": {"rev-vdW-DF2": [5.1, 6.5, 7.6], "r²SCAN+rVV10": [4.6, 6.2, 7.3], "optB88-vdW": [5.2, 6.6, 7.7], "RPBE": [3.8, 5.5, 6.7], "range": [1.4, 1.1, 1.0], "range_without_RPBE": [0.6, 0.4, 0.4]}}, "backward": {"rev-vdW-DF2_zero_point_change_to_the_top_eV": -0.04, "rev-vdW-DF2_prefactor_over_the_top_at_300_°C_per_s": "1.0e+13", "log10_rate_constant_per_s": {"rev-vdW-DF2": [5.7, 7.0, 7.9], "r²SCAN+rVV10": [5.9, 7.2, 8.1], "optB88-vdW": [4.8, 6.3, 7.3], "RPBE": [5.7, 7.0, 8.0], "range": [1.1, 0.9, 0.8], "range_without_RPBE": [1.1, 0.9, 0.8]}}, "from_the_gas": {"about": "Of an ideal gas that is trapped at every collision, and then either leaves or takes this step, on 15 sites a nm².", "collisions_per_site_and_s_at_10_Pa": [16000.0, 14000.0, 13000.0], "log10_chance_per_collision": {"rev-vdW-DF2": [0.0, 0.0, 0.0], "r²SCAN+rVV10": [0.0, 0.0, 0.0], "optB88-vdW": [0.0, 0.0, 0.0], "RPBE": [-1.3, -1.7, -1.9], "range": [1.3, 1.7, 1.9], "range_without_RPBE": [0.0, 0.0, 0.0]}}}, "in_rev-vdW-DF2": {"apart": {"C2H2*": "C to 1 Al and 1 Ta; C to 2 Al", "CH*": "C to 2 Al and 1 Ta"}, "along_the_path": {"before": {"eV_against_the_top_on_the_structures_mesh": -0.48, "parting_C1–C3_Å": 1.52, "bonded": "C to 2 Al and 1 Ta (×2)"}, "top": {"eV_against_the_top_on_the_structures_mesh": 0.0, "parting_C1–C3_Å": 2.04, "bonded": "C to 2 Al and 1 Ta (×2)"}, "after": {"eV_against_the_top_on_the_structures_mesh": -0.47, "parting_C1–C3_Å": 2.71, "bonded": "C to 2 Al and 1 Ta (×2)"}}, "at_the_top": {"bonds_to_the_slab_Å": {"C1–Al(s)": [1.98, 2.03], "C1–Ta(s)": [2.28], "C3–Al(s)": [1.98, 2.02], "C3–Ta(s)": [2.29]}, "own_bonds_Å": {"C1–H2": 1.1, "C3–H4": 1.1}, "bader_charge_e": -3.01, "bader_charges_e": {"C1": -1.57, "H2": 0.06, "C3": -1.57, "H4": 0.06}, "work_function_eV": {"clean": 4.01, "with_it": 3.96}, "d_band_centre_of_the_bonded_atoms_when_clean_eV": 0.47, "largest_move_of_a_slab_atom_Å": 0.2, "wavenumbers_cm-1": "401i 256 414 439 444 478 537 544 815 861 3013 3025", "structure_Å": "C1 0.00 0.00 0.87; H2 0.33 0.01 1.92; C3 0.00 -2.04 0.87; H4 -0.29 -2.04 1.93; Ta(s) 0.01 -1.01 -1.17; Al(s) -1.48 1.10 0.16; Al(s) 1.47 1.11 0.02; Al(s) 1.48 -3.13 0.15; Al(s) -1.47 -3.14 0.03"}}, "notes": ["No barrier was sought between the gas and its adsorbed state."], "run_times": ["a search for a fragment's poses with the learned potential PET-MAD (88 atoms): 194 s on 16 vCPUs (Intel Xeon).", "a search for a step's saddles with the learned potential PET-MAD (88 atoms): 732 s on 16 vCPUs (Intel Xeon).", "rev-vdW-DF2 search for a saddle and its ends in our DFT code, with the learned potential PET-MAD choosing the steps (88 atoms): 223 s on 16 vCPUs (AMD EPYC).", "rev-vdW-DF2 relaxation of a slab in our DFT code (84 atoms): 35 s on 16 vCPUs (AMD EPYC).", "rev-vdW-DF2 single point on a slab in our DFT code, with a search for lower electronic states, 3 runs (84 to 88 atoms): 15 to 569 s each on 16 vCPUs (AMD EPYC, Intel Xeon).", "r²SCAN+rVV10 single point on a slab in our DFT code, with a search for lower electronic states, 2 runs (84 to 88 atoms): 89 to 135 s each on 16 vCPUs (AMD EPYC).", "optB88-vdW single point on a slab in our DFT code, with a search for lower electronic states, 2 runs (84 to 88 atoms): 43 s each on 16 vCPUs (AMD EPYC).", "RPBE single point on a slab in our DFT code, with a search for lower electronic states, 2 runs (84 to 88 atoms): 25 to 46 s each on 16 vCPUs (AMD EPYC).", "searches for saddles and their ends with a learned potential, and not DFT (88 atoms): 5 s on one shared H100.", "rev-vdW-DF2 force constants of an adsorbate by finite differences in our DFT code (88 atoms): 719 s on 16 vCPUs (Intel Xeon)."]}